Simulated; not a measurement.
{"formula": "CdO", "space_group": "P4_2/mnm", "property": "band gap under pressure", "method": {"name": "r²SCAN, from cells of slightly less and more volume with the shape and atoms relaxed, at 0 K", "program": "dft", "known_error": "In our tests of r²SCAN on nine mostly stiff crystals without moments, the gap's dE/d ln V was on average 1.0 eV from the measured one and its dE/dP 7 meV per GPa, though a soft crystal's error per GPa can be many times that."}, "notes": ["The remaining notes are on the crystal's structure and ground state.", "The gap of an oxide of Zn, Cd, In or tetravalent Sn in r²SCAN is often half the real one."], "values": {"gap_slope_with_pressure_meV_per_GPa": 13.6, "gap_slope_with_log_volume_eV": -1.08, "least_direct_gap_slope_with_log_volume_eV": -1.08, "hydrostatic_bulk_modulus_GPa": 79.4}, "measured": ["Measured on CdO (Fm-3m): bulk modulus 147 GPa (powder, high-pressure X-ray diffraction).", "Measured on CdO (halite, Fm-3m): bulk modulus 148 GPa (static compression).", "Measured on CdO (monteponite, Fm-3m): bulk modulus 148 GPa (isothermal)."], "structure": {"cell": {"a": 6.09, "c": 3.662}, "sites": [["Cd", "4f", 0.1869, 0.1869, 0], ["O", "4g", 0.1794, 0.8206, 0]], "relaxed_in": "r²SCAN", "starting_structure": "a calculated one from the Alexandria database"}, "ground_state": {"method": "r²SCAN", "program": "dft", "energy_above_hull_meV_per_atom": 107, "band_gap_eV": 0.17, "magnetic_order": "none"}, "notes_on_the_results": {"notes": ["With 1% less and more volume (steps of 0.01 in ln V), and the shape and atoms relaxed, the pressure changes by +0.78 and −0.81 GPa, which is a bulk modulus of 79.4 GPa. Each 1% of volume changes a by 0.68% and c by −0.36%.", "The r²SCAN gap changes by +12 meV when squeezed and by −10 meV when stretched, so dE/d ln V is −1.08 eV and dE/dP is 13.6 meV per GPa.", "The gap stays direct, so the least direct gap has nearly the same slope.", "The remaining notes are on the crystal's structure and ground state.", "The crystal lies 107 meV per atom above another structure of this formula, a measured one (COD 9006671) in space group Fm-3m."]}, "run_times": {"this_property": ["r²SCAN relaxation in a fixed cell, 7 runs (8 atoms, 252 k-points): from 9 s (1 step) to 17 s (4 steps) on 4 vCPUs (AMD EPYC), summing to 84 s.", "r²SCAN single point with band energies, 2 runs (8 atoms, 160 k-points): 10 s (bands at 118 k-points) and 14 s (bands at 109 k-points) on 4 vCPUs (AMD EPYC).", "Together these used 7.2 vCPU-minutes."]}}